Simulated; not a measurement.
{"formula": "Y5Ni2Ga", "space_group": "I4/mcm", "property": "magnetic ground state among collinear orders", "method": {"name": "r²SCAN", "program": "dft", "known_error": "On metals with no moment on V to Ni or in an f shell in our tests, it told rightly whether a magnet has a net moment or is an antiferromagnet in 4 of 7, gave moments to 7 of 18 that have no magnetic order, and made weak magnets' moments several times too large. Its competing phases and elements may have used any of our builds. Put on one zero, their energies agreed within 0.13 meV per atom in nine of ten, but about one magnetic run in fifty ended in another state."}, "notes": ["The moments are spins alone, and a site's is that within a sphere whose radius is about 0.4 of its atom's shortest bond.", "The polarisation is averaged over about 0.1 eV."], "caution": "Some of these results are doubtful; see the notes after them.", "structure": {"cell": {"a": 7.609, "c": 13.082}, "sites": [["Y", "4c", 0, 0, 0], ["Y", "16l", 0.1625, 0.6625, 0.1392], ["Ni", "8h", 0.3764, 0.8764, 0], ["Ga", "4a", 0, 0, 0.25]], "relaxed_in": "r²SCAN", "starting_structure": "a calculated one from the Alexandria database"}, "values": {"magnetic_order": "ferromagnetic", "kind_of_order_is_decided_in_this_method": false, "net_moment_μB_per_formula_unit": 0.37, "magnetisation_T": 0.023, "site_moments_μB": {"Ga": 0.04}, "spin_polarisation_at_fermi_level_percent": 6, "list_of_orders": [{"order": "parallel spins", "energy_meV_per_magnetic_atom": -3.5}, {"order": "no moments", "energy_meV_per_magnetic_atom": 0}]}, "ground_state": {"method": "r²SCAN", "program": "dft", "energy_above_hull_meV_per_atom": 25}, "notes_on_the_results": {"notes": ["By their coarse meshes of k-points, the list's energies can be several meV off.", "The magnetic order is undecided, since the lowest states are too close to rank with confidence. One of them has no moments, and the values are for another. DFT often gives a metal weak moments that the real one lacks, so this one's may not be real.", "This is the lowest state found from eight collinear starts. The list's distances and energies, per magnetic atom, are from rougher runs with fewer k-points, on the structure relaxed from parallel spins. With the full k-points, and relaxed only where that promised a gain, the best other state lies 4.0 meV per magnetic atom higher. The atoms that count as magnetic here are 4/5 of the Y and all of the Ni."]}}